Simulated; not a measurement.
{"formula": "AgMgPO4", "space_group": "I-4", "property": "lattice thermal conductivity", "of": {"temperature_K": 300}, "method": {"name": "the phonons' Boltzmann equation with three-phonon, four-phonon and isotope scattering, and wave-like tunnelling between branches, on forces from r²SCAN", "program": "The DFT code, phono3py 4.13 and FourPhonon 1.3, with our own scripts for the force constants", "known_error": "In our test of r²SCAN near 300 K on 7 crystals with such strongly damped phonons, it was typically a factor of 1.4 from the measured value, and mostly too low."}, "notes": ["The crystal is taken as perfectly ordered, and any mixing of its elements on one kind of site, as in a solid solution, would usually lower the conductivity, and greatly if their masses differ widely.", "The conductivity is a mean over directions, for the perfect lattice as it is at 0 K, whether or not that survives to this temperature.", "The force constants were fitted to the forces in 206 randomly displaced supercells, with Born charges found by perturbation theory with r²SCAN.", "The strongest bonds set the cubic forces' share, which says little of a loosely held atom.", "The carriers' medians are weighted by the heat that each mode carries, and that of the free path needn't be the product of the other two. These medians follow whichever modes still carry the heat, so more scattering can raise them.", "Branches are counted from the lowest at each wavevector.", "The phonons' mesh has 1,694 wavevectors, and a listed mode's share of the heat is that of all its equivalent wavevectors together. The modes nearest Γ also stand for the longer waves that the mesh misses, so their shares, and those of the lowest frequencies, depend on the mesh. The four-phonon rates are sampled at random, so the lifetime and share of a mode that is scattered mostly that way can be far off.", "Tunnelling between branches is in the conductivity, and is left out of the shares of the heat and of the medians.", "Wavevectors q are in the reciprocal axes of the conventional cell.", "The remaining notes are on the crystal's structure and ground state.", "r²SCAN puts Cu's and Ag's filled d levels too high, so such a compound's gap is typically 0.8 to 1.5 eV too narrow, and can close."], "caution": "Some of these results are doubtful; see the notes after them.", "values": {"conductivity_W_per_m_K": 2.0, "conductivity_by_axis_W_per_m_K": {"a": 2.1, "b": 2.1, "c": 1.8}, "isotopically_pure_conductivity_W_per_m_K": 2.0, "conductivity_in_100_nm_grains_W_per_m_K": 1.5, "conductivity_by_axis_within_one_100_nm_grain_W_per_m_K": {"a": 1.5, "b": 1.5, "c": 1.4}, "frequency_below_which_heat_is_carried_in_100_nm_grains_cm-1": {"50%": 46, "90%": 268}, "percent_of_heat_by_the_lowest_three_branches_in_100_nm_grains": 71, "lattice_thermal_diffusivity_mm2_per_s": 1.0, "isochoric_heat_capacity_MJ_per_m3_K": 2.0, "heat_carriers": {"median_free_path_nm": 27, "median_speed_km_per_s": 2.0, "median_lifetime_ps": 10, "percent_of_heat_capacity_that_carries_half_the_heat": 0.7}, "frequency_below_which_heat_is_carried_cm-1": {"50%": 36, "90%": 201}, "percent_of_heat_by_frequency_cm-1": {"0 to 50": 66, "50 to 100": 14, "100 to 150": 5, "150 to 200": 5, "200 to 250": 2, "250 to 300": 3, "300 to 350": 2, "over 350": 4}, "percent_of_heat_by_branch": {"1": 32, "2": 31, "3": 16, "4": 1, "5": 1, "6": 4, "7 to 21": 14}, "modes_that_carry_the_most_heat": [{"branch": 1, "at": "q = (1/11, 0, 0)", "equivalent_wavevectors": 4, "frequency_cm-1": 9, "speed_km_per_s": 1.7, "lifetime_ps": 170, "percent_of_heat": 5.1}, {"branch": 2, "at": "q = (1/11, 0, 0)", "equivalent_wavevectors": 4, "frequency_cm-1": 14, "speed_km_per_s": 2.2, "lifetime_ps": 88, "percent_of_heat": 4.4}, {"branch": 3, "at": "q = (1/11, 0, 0)", "equivalent_wavevectors": 4, "frequency_cm-1": 31, "speed_km_per_s": 5.0, "lifetime_ps": 17, "percent_of_heat": 4.3}, {"branch": 1, "at": "q = (1/11, 0, 1/7)", "equivalent_wavevectors": 8, "frequency_cm-1": 16, "speed_km_per_s": 1.8, "lifetime_ps": 57, "percent_of_heat": 3.3}, {"branch": 2, "at": "q = (1/11, 0, 1/7)", "equivalent_wavevectors": 8, "frequency_cm-1": 21, "speed_km_per_s": 2.3, "lifetime_ps": 34, "percent_of_heat": 3.3}, {"branch": 1, "at": "q = (1/11, 1/11, 1/7)", "equivalent_wavevectors": 8, "frequency_cm-1": 19, "speed_km_per_s": 1.8, "lifetime_ps": 49, "percent_of_heat": 2.6}, {"branch": 2, "at": "q = (1/11, 1/11, 1/7)", "equivalent_wavevectors": 8, "frequency_cm-1": 24, "speed_km_per_s": 2.3, "lifetime_ps": 31, "percent_of_heat": 2.5}, {"branch": 3, "at": "q = (1/11, 0, 1/7)", "equivalent_wavevectors": 8, "frequency_cm-1": 42, "speed_km_per_s": 4.3, "lifetime_ps": 7.7, "percent_of_heat": 2.5}], "heat_capacity_weighted_anharmonic_linewidth_percent_of_frequency": 4.4, "cubic_forces_at_classical_thermal_displacements_percent_of_harmonic": 14, "four_phonon_percent_of_heat_carrying_phonons_scattering": 25, "tunnelling_percent_of_conductivity": 13}, "structure": {"cell": {"a": 5.133, "c": 7.637}, "sites": [["Ag", "2a", 0, 0, 0], ["Mg", "2b", 0, 0, 0.5], ["P", "2c", 0, 0.5, 0.25], ["O", "8g", 0.133, 0.2917, 0.3646]], "relaxed_in": "r²SCAN", "starting_structure": "a calculated one from the Alexandria database"}, "ground_state": {"method": "r²SCAN", "program": "dft", "energy_above_hull_meV_per_atom": 38, "magnetic_order": "none"}, "notes_on_the_results": {"notes": ["The conductivity would be 34% higher without four-phonon scattering, and unchanged in the relaxation-time approximation.", "Our own correction for the longest sound waves, which phono3py's mesh samples poorly, gives 13% of the conductivity.", "The grains' walls are taken to scatter every phonon. The conductivity in grains includes 0.25 W/(m K) of tunnelling, which was calculated again with the walls' scattering added to the modes' widths. The values by axis within one grain include tunnelling.", "Tunnelling isn't calculated again for the mean values without four-phonon scattering and with one isotope of each element, but is held at 0.25 W/(m K).", "By the fitted force constants, the lowest optical mode at Γ is 82 cm⁻¹, moving the atoms mostly along c, with 52% of its kinetic energy on Ag, 26% on O, 11% on Mg and 11% on P; and the lowest mode of the waves that double the cell, at q = (1/2, 0, 1/2), is 41 cm⁻¹, moving the atoms mostly along c, with 68% of its kinetic energy on Ag and 18% on O. A mode can be low because its atoms are heavy, so these shares needn't show which atom is held most loosely.", "At 300 K its phonons are strongly damped. Heat then also shifts their frequencies, which is left out, and can change the value by a third or more.", "A separate calculation of its harmonic spectrum, by frozen waves, found no imaginary mode at its own wavevectors.", "The remaining notes are on the crystal's structure and ground state.", "The crystal lies 38 meV per atom above another structure of this formula, one built by analogy with a form of AgCoPO₄, in space group P-1."]}, "run_times": {"this_property": ["Drawing of randomly displaced supercells: 2 s on 4 vCPUs (AMD EPYC).", "r²SCAN single point, 210 runs: from 6 s (21 atoms, 9 k-points) to 25 s (35 atoms, 16 k-points) on 4 vCPUs (AMD EPYC), summing to 43 min.", "r²SCAN DFPT permittivity and Born charges with their ground state (7 atoms, 5×5×5 k-mesh, further k-points of its own for the field's response): 13 s on 4 vCPUs (AMD EPYC).", "phono3py and FourPhonon, phonon Boltzmann transport with three-phonon scattering and randomly sampled four-phonon processes, after a fit of force constants to given forces (7 atoms, 1,694 three-phonon q-points): 4.5 min on 16 vCPUs (Intel Xeon).", "Together these used 4.1 vCPU-hours."]}}